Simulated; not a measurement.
{"formula": "RuIrSi2", "space_group": "Cm", "property": "plasma frequency and Fermi velocity", "method": {"name": "r²SCAN", "program": "The DFT code and BoltzTraP2 26.3.1", "known_error": "In our tests on 28 metals, its plasma frequencies missed the measured ones by 13% in the median and were mostly too high, most of all in the magnets Fe and FeSn, at 1.7 and 2.6 times the measured."}, "notes": ["BoltzTraP2 interpolated the bands from 1214 irreducible k-points. The sums over the Fermi surface are at 300 K, without spin–orbit coupling. The plasma frequency is Drude's, unscreened. All electrons are taken to have one mean free path λ, which isn't calculated. Correlations that make electrons heavier are left out."], "structure": {"cell": {"a": 8.669, "b": 2.887, "c": 4.264, "beta": 104.18}, "sites": [["Ru", "2a", 0, 0, 0], ["Ir", "2a", 0.2282, 0, 0.5963], ["Si", "2a", 0.4869, 0, 0.4719], ["Si", "2a", 0.7368, 0, 0.109]], "relaxed_in": "r²SCAN", "starting_structure": "a calculated one from the Alexandria database"}, "values": {"plasma_frequency_eV": 4.02, "rms_fermi_velocity_1e5_m_per_s": 5.2, "resistivity_times_mean_free_path_1e-16_ohm_m2": 17.4, "lowest_plasma_frequency_eV": 2.81, "highest_plasma_frequency_eV": 4.99, "resistivity_times_mean_free_path_along_best_axis_1e-16_ohm_m2": 11.2, "resistivity_times_mean_free_path_along_worst_axis_1e-16_ohm_m2": 31.1}, "ground_state": {"method": "r²SCAN", "program": "dft", "energy_above_hull_meV_per_atom": 100, "magnetic_order": "none"}, "notes_on_the_results": {"notes": ["The plasma frequency is 4.99 eV along b, 3.95 at 20° from c and 2.81 at 20° from the normal to the bc plane, with a root mean square of 4.02. On their own k-mesh, these sums have 0.29 states per eV and atom at the Fermi level.", "The resistivity times λ is 11.2 × 10⁻¹⁶ Ω m² along b, 19.5 at 26° from c and 31.1 at 11° from [101], with a harmonic mean of 17.4."]}, "run_times": {"this_property": ["r²SCAN single point with band energies, 2 runs (4 atoms, 972 k-points): 26 s (bands at 418 k-points) and 31 s (bands at 320 k-points) on 4 vCPUs (Intel Xeon).", "r²SCAN single point with band energies (4 atoms, 972 k-points, bands at 1,214 k-points): 10 s on 16 vCPUs (Intel Xeon).", "BoltzTraP2, band interpolation and Boltzmann transport, 2 runs (4 atoms, 2 bands): 4 s (418 irreducible k-points) and 8 s (1,214 irreducible k-points) on 4 vCPUs (AMD EPYC).", "Together these used 7.3 vCPU-minutes."]}}